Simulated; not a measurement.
{"formula": "ScNiBi", "space_group": "F-43m", "property": "point defect", "of": {"defect": "Sb on Bi's site"}, "method": {"name": "HSE06 supercell at one k-point, with the atoms held where r²SCAN left them after a search in PBEsol, and corrected for its size", "program": "VASP 6.6.1, with our DFT code for the band gap and the permittivities, and pydefect 0.10.1 for the correction", "known_error": "This sort of defect wasn't checked systematically, but donors' levels deeper than 0.1 eV were 0.3 eV from measured ones on average, and anion vacancies' 0.5 eV."}, "notes": ["An electron that might trap itself beside it wasn't sought. Only the nearest neighbours are listed, so longer bonds may be left out.", "The remaining notes are on the crystal's structure and ground state.", "Without spin–orbit coupling, the gap in r²SCAN of a compound of Pb, Bi or Po can be far wider than the real one, as it is in PbTe and Bi₂Te₃."], "structure": {"cell": {"a": 6.21}, "sites": [["Sc", "4a", 0, 0, 0], ["Ni", "4c", 0.25, 0.25, 0.25], ["Bi", "4b", 0.5, 0.5, 0.5]], "relaxed_in": "r²SCAN", "starting_structure": "a calculated one from the Materials Project"}, "values": {"host_band_gap_eV": 0.26, "stable_charges": [0], "transition_levels": []}, "ground_state": {"method": "r²SCAN", "program": "our DFT code", "energy_above_hull_meV_per_atom": 0, "magnetic_order": "none"}, "notes_on_the_results": {"notes": ["Charges from +2 to −2 were calculated, in a supercell of 48 atoms whose images lie 10.8 Å apart. There, at one mean-value k-point, away from Γ, VASP relaxed 15 defect structures with PBEsol, and then, with r²SCAN, the best at each charge that the defect held. A relaxation stops, often at its first step in the second functional, once it is predicted to gain under 4 meV more in the first or 8 meV in the second, and that gain is counted. One that runs out of steps may have up to 50 meV left. The size correction (after Kumagai and Oba) uses a static permittivity of 24.", "VASP then ran HSE06 on one of the defect's structures and on the perfect cell, with the atoms held. Those are the states that were stable in r²SCAN or might become so, and the hybrid hasn't tested any other charge. The valence-band top is the perfect cell's highest level, moved by r²SCAN's step from its k-point to the true top, and the gap of 0.3 eV is HSE06's by our DFT code. These values leave out spin–orbit coupling, which narrows the ground state's gap by 0.05 eV.", "The defect is neutral at every Fermi level, with no level found in the gap. No positive state was found to be stable in the gap. No negative state was found to be stable in the gap.", "Counting from the valence-band top, the study from r²SCAN's energies, in the same gap, has no level in the gap.", "At a charge of 0, it has 4 Ni at 2.63 Å and 6 Sc at 3.08 Å, where Bi had 4 Ni at 2.69 Å and 6 Sc at 3.10 Å."]}, "run_times": {"this_property": ["Our DFT code, r²SCAN single point (3 atoms, 6×6×6 k-mesh): 5 s on 4 vCPUs (AMD EPYC).", "Our DFT code, HSE06 single point with band energies (3 atoms, 6×6×6 k-mesh, bands at 1 k-point): 13 s on 16 vCPUs (AMD EPYC).", "Our DFT code, r²SCAN single point with band energies (3 atoms, 7×7×7 k-mesh, bands at 4 k-points): 6 s on 4 vCPUs (AMD EPYC).", "Our DFT code, r²SCAN DFPT Γ-point phonons, permittivity and Born charges with their ground state (3 atoms, 7×7×7 k-mesh, further k-points of its own for the field's response): 20 s on 4 vCPUs (AMD EPYC).", "pydefect, finite-size charge corrections, 12 runs: 1 to 3 s each on 4 vCPUs (AMD EPYC), summing to 25 s.", "Its runs, timed or not, include those on the perfect crystal, and the semilocal search for the defect's structures."]}}